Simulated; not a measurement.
{"formula": "C5H5NICl", "space_group": "P2_1/m", "property": "band gap", "method": {"name": "HSE06, without phonons or spin–orbit coupling, but for the values that name the coupling", "program": "dft", "known_error": ""}, "notes": ["HSE06's band edges were sought on its k-mesh, at points where the ground state's bands lie at or near their edges, and where its own levels pointed to a narrower gap. So a place that symmetry doesn't fix is usually taken from those bands, and is only rough.", "The change that spin–orbit coupling makes to the gap is from HSE06 made self-consistent with it.", "Coordinates of k are in the reciprocal axes of the conventional cell."], "values": {"band_gap_eV": 3.06, "gap_type": "indirect", "valence_top_at": "zone-boundary point k = (0.5, 0, 0)", "conduction_bottom_at": "near k = (0, 0.33, 0)", "least_direct_gap_eV": 3.09, "least_direct_gap_at": "zone-boundary point k = (0.5, 0, 0)", "band_gap_with_spin_orbit_eV": 2.83, "least_direct_gap_with_spin_orbit_eV": 2.86}, "structure": {"cell": {"a": 6.862, "b": 6.346, "c": 8.473, "beta": 102.84}, "sites": [["C", "2e", 0.0245, 0.25, 0.4434], ["C", "2e", 0.0438, 0.25, 0.167], ["C", "2e", 0.1409, 0.25, 0.328], ["C", "2e", 0.7288, 0.25, 0.2342], ["C", "2e", 0.8173, 0.25, 0.3971], ["H", "2e", 0.1002, 0.25, 0.5704], ["H", "2e", 0.3023, 0.25, 0.3626], ["H", "2e", 0.5696, 0.25, 0.1846], ["H", "2e", 0.7251, 0.25, 0.4858], ["H", "2e", 0.7691, 0.25, 0.0025], ["N", "2e", 0.8431, 0.25, 0.1249], ["I", "2e", 0.5308, 0.25, 0.7524], ["Cl", "2e", 0.1671, 0.25, 0.0127]], "relaxed_in": "r²SCAN+rVV10", "starting_structure": "a measured one from the Crystallography Open Database"}, "ground_state": {"method": "r²SCAN+rVV10", "program": "dft", "energy_above_hull_meV_per_atom": 253, "band_gap_eV": 2.38, "band_gap_with_spin_orbit_eV": 2.17, "magnetic_order": "none"}, "notes_on_the_results": {"notes": ["The remaining notes are on the crystal's structure and ground state.", "Its volume ends 5% smaller than in the measured structure from which it began. The calculation leaves out thermal and zero-point expansion.", "Another structure of this formula, in space group P-1, made of separate C₅H₅NCl and I groups whose atoms are bonded differently, lies 9 meV per atom below the crystal."]}, "run_times": {"this_property": ["HSE06 single point with band energies, 2 runs (26 atoms): 19 s (12 k-points, bands at 2 k-points) and 33 s (30 k-points, bands at 8 k-points) on 16 vCPUs (Intel Xeon).", "HSE06+SOC single point with band energies (26 atoms, 12 k-points, bands at 2 k-points): 2.9 min on 16 vCPUs (Intel Xeon).", "Together these used 60 vCPU-minutes."]}}